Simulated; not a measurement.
{"kind": "a ferroelectric domain wall in a random alloy", "material": "Al₀.₈₃₃Mg₀.₀₈₃Ti₀.₀₈₃N", "phase": "wurtzite (P6₃mc), whose non-polar parent has flat hexagonal layers. That phase is assumed, and needn't be the stable one, nor switch in practice", "condition": "on its own relaxed lattice", "wall": "180° wall on (11-20), the armchair inversion boundary", "method": "Plane-wave PAW DFT at 0 K, with no applied field and no zero-point energy, in the DFT code, whose builds are named with the runs below. The main method is r²SCAN+rVV10, on whose forces the structures were relaxed. The periodic cell has 240 sites and two walls, and is 24 Å long. It holds one random arrangement (number 1), with the guests spread evenly over the planes, and its lattice is the single domain's, relaxed in the host's shape. The wall's energy is the mean of four walls, from two cells in which the domains have changed places, so that the alloy's local preference for either domain cancels. One wall was then put at four places, 1.6 Å apart, which climbing elastic bands join, with the wall held flat, so that all the rows of atoms in one plane reverse together. A wall that moves row by row meets lower barriers. The learned potential PET-MAD proposed starts and steps. It relaxed 6 shaken copies of each single domain, 11 of each place of the wall and several starting paths for each band, and DFT tried the lowest. A copy of a single domain in which a row had reversed wasn't counted, though in a rich alloy one can be lower. The values in r²SCAN, PBEsol, LDA and HSE06 are single points on the main method's structures, stretched as each one's lattice of the pure host is, which tend to agree better than separate relaxations would. In a rich alloy the pure host's stretch leaves the other methods under stress. The DFT code's energies are on a shifted 2×2×1 k-mesh, at a cutoff of 540 eV (510 in HSE06). Its search for lower electronic states was on for each of those points, which were closed shells, without spin.", "numerical_checks": "One arrangement in a small cell is only a sample. Along one series of AlScN the wall's energy strayed from a smooth trend by up to about 20%. Barriers hold only for the cell that is named, since in AlN eight lone defects' effects on one changed by 100% of their mean size, on average, in a cell of twice the area.", "series": ["The 180° wall on (11-20), the armchair inversion boundary, in AlN alloyed with Mg and Ti in the ratio 1:1, in arrangement 1, changing the share of its Al that is replaced", "The 180° wall on (11-20), the armchair inversion boundary, in AlN with about 17% of its Al replaced, in arrangement 1, changing the guests"], "lab_check": "No measured barrier or binding energy was found, nor any directly measured wall energy, so those are unchecked. The main method met five of six marks on walls' structure and gap, which were set beforehand. At GaN's (10-10) wall one domain's Ga layers lie 7.5 pm along c from the other's N layers, against a measured 8 ± 1 (7% less), and the wall expands by 4.7 pm, against 0 ± 4, which is the miss (1.7% of the planes' spacing; Labat et al., doi:10.1021/acsnano.5b03857). That plane is lower than (11-20), as is seen. The gap there is unchanged within 0.4%, where luminescence suggests a fall of 0.55% (arXiv:1607.04036). That met its mark only barely, so small changes of a gap shouldn't be trusted. In GaN with 31% Sc, the steps between facing columns are 2% larger for the metals, and 15% smaller for N, than those imaged in a film that its authors modelled at that share (arXiv:2312.08645).", "wall_energy_mJ_per_m2": {"r²SCAN+rVV10": 274, "r²SCAN": 262, "PBEsol": 265, "LDA": 278, "HSE06": 264}, "mean_barrier_of_the_three_steps_in_both_directions_mJ_per_m2": {"r²SCAN+rVV10": 238, "r²SCAN": 239, "PBEsol": 216, "LDA": 226, "HSE06": 234}, "agreement": "The methods agree on the sign of the wall's energy, and span 6% of the largest value. The methods agree on the sign of the mean barrier to one step of the wall, and span 10% of the largest value.", "frame": "The wall lies in the xy plane, with the domain A above it and B below, and a step moves it upwards, so that B grows. From the non-polar parent, A's cations are shifted against its anions towards +x, and B's towards −x, and at a 90° wall both towards +z as well. A row is a line of atoms along x.", "steps": [{"band": 1, "cations_in_the_rows_that_reverse": {"Al": 7, "Mg": 1}, "barrier_upwards_and_downwards_eV": {"r²SCAN+rVV10": [1.43, 1.272], "r²SCAN": [1.44, 1.284], "PBEsol": [1.314, 1.16], "LDA": [1.345, 1.189], "HSE06": [1.401, 1.237]}}, {"band": 2, "cations_in_the_rows_that_reverse": {"Al": 6, "Ti": 1, "Mg": 1}, "barrier_upwards_and_downwards_eV": {"r²SCAN+rVV10": [1.602, 1.762], "r²SCAN": [1.612, 1.774], "PBEsol": [1.469, 1.625], "LDA": [1.513, 1.666], "HSE06": [1.588, 1.753]}}, {"band": 3, "cations_in_the_rows_that_reverse": {"Al": 7, "Ti": 1}, "barrier_upwards_and_downwards_eV": {"r²SCAN+rVV10": [1.72, 1.902], "r²SCAN": [1.728, 1.908], "PBEsol": [1.55, 1.736], "LDA": [1.606, 1.797], "HSE06": [1.682, 1.869]}}], "in_r²SCAN+rVV10": {"lattice_Å": {"a": 3.144, "c": 4.99}, "shift_between_the_domains_as_a_share_of_the_pure_host's": 0.983, "wall's_area_in_the_cell_Å2": 108.7, "pure_host's_wall_energy_mJ_per_m2": 299, "bonds_and_charges": {"about": "An ion's neighbours are the counter-ions within 1.27 times the mean of its three shortest bonds.", "in_a_single_domain": {"Al": {"ions_by_number_of_neighbours": {"4": 100}, "shortest_mean_longest_bond_Å": [1.785, 1.896, 1.984], "least_and_most_Bader_charge": [2.49, 2.5]}, "N": {"least_and_most_Bader_charge": [-2.5, -1.89]}, "Mg": {"ions_by_number_of_neighbours": {"4": 10}, "shortest_mean_longest_bond_Å": [1.911, 2.039, 2.122], "least_and_most_Bader_charge": [1.69, 1.7]}, "Ti": {"ions_by_number_of_neighbours": {"4": 10}, "shortest_mean_longest_bond_Å": [1.84, 1.921, 1.987], "least_and_most_Bader_charge": [2.04, 2.05]}}, "within_2.9_Å_of_the_walls": {"Al": {"ions_by_number_of_neighbours": {"4": 54}, "shortest_mean_longest_bond_Å": [1.795, 1.89, 2.023], "least_and_most_Bader_charge": [2.5, 2.51]}, "N": {"least_and_most_Bader_charge": [-2.5, -2.02]}, "Mg": {"ions_by_number_of_neighbours": {"4": 5}, "shortest_mean_longest_bond_Å": [1.894, 2.033, 2.138], "least_and_most_Bader_charge": [1.69, 1.7]}, "Ti": {"ions_by_number_of_neighbours": {"4": 5}, "shortest_mean_longest_bond_Å": [1.846, 1.917, 1.972], "least_and_most_Bader_charge": [2.04, 2.05]}}}}, "gap_on_the_k-mesh,_which_misses_Γ,_in_a_single_domain_and_with_the_walls_eV": {"r²SCAN+rVV10": [2.27, 2.18], "HSE06": [3.24, 3.17]}, "structure_in_r²SCAN+rVV10": {"about": "The atoms within 2.9 Å of the plane where the domains were joined, in Å.", "cell": [[9.98, 0.0, 0.0], [0.0, 10.892, 0.0], [-0.011, 2.76, 23.663]], "atoms": ["Al -0.244 4.451 -2.384", "Al 2.185 6.238 -2.342", "N 0.289 6.286 -2.351", "N 2.668 4.450 -2.386", "Al -0.274 9.890 -2.379", "Al 2.193 0.845 -2.366", "N 0.294 0.790 -2.396", "N 2.800 9.913 -2.384", "Mg 4.717 4.418 -2.400", "Al 7.244 6.251 -2.353", "N 5.359 6.410 -2.353", "N 7.830 4.463 -2.406", "Ti 4.734 9.898 -2.395", "Al 7.243 0.811 -2.428", "N 5.357 0.739 -2.516", "N 7.791 9.881 -2.376", "Al -0.158 1.757 -0.847", "Al 2.228 3.531 -0.827", "N 0.282 3.543 -0.811", "N 2.625 1.701 -0.781", "Al -0.244 7.203 -0.819", "Al 2.209 8.953 -0.831", "N 0.298 8.998 -0.845", "N 2.766 7.187 -0.821", "Mg 4.724 1.755 -0.852", "Al 7.203 3.572 -0.833", "N 5.408 3.520 -0.839", "N 7.836 1.719 -0.875", "Al 4.681 7.196 -0.798", "Al 7.236 8.938 -0.842", "N 5.301 8.990 -0.795", "N 7.809 7.189 -0.816", "Al 0.421 9.877 0.832", "Al 2.853 0.788 0.826", "N -0.174 0.806 0.847", "N 2.336 9.883 0.797", "Al 0.377 4.479 0.819", "Al 2.891 6.264 0.846", "N -0.134 6.272 0.818", "N 2.321 4.475 0.832", "Al 5.369 9.869 0.873", "Ti 7.871 0.818 0.786", "N 4.790 0.719 0.925", "N 7.313 9.886 0.805", "Mg 5.355 4.500 0.826", "Al 7.930 6.227 0.805", "N 4.775 6.401 0.844", "N 7.492 4.456 0.824", "Al 0.431 7.194 2.340", "Al 2.917 9.002 2.384", "N -0.222 8.924 2.262", "N 2.315 7.184 2.395", "Al 0.431 1.757 2.426", "Al 2.858 3.557 2.375", "N -0.143 3.556 2.399", "N 2.327 1.744 2.372", "Al 5.371 7.183 2.364", "Al 7.930 8.990 2.371", "N 4.847 8.976 2.402", "N 7.300 7.189 2.350", "Ti 5.337 1.744 2.405", "Al 7.954 3.581 2.353", "N 4.743 3.512 2.518", "N 7.310 1.765 2.407"]}, "run_times": ["r²SCAN+rVV10 relaxation of the unit cell, with starts or steps proposed by the learned potential PET-MAD, and its Berry phases (4 atoms): 26 s on 8 vCPUs (AMD EPYC).", "r²SCAN+rVV10 relaxations and elastic bands of a clean wall in the DFT code, with starts or steps proposed by the learned potential PET-MAD (60 atoms): 322 s on 8 vCPUs (AMD EPYC).", "r²SCAN+rVV10 single points, with a search for lower electronic states (60 atoms): 61 s on 8 vCPUs (AMD EPYC).", "r²SCAN+rVV10 relaxations of the alloy's two single domains, in the DFT code, with starts or steps proposed by the learned potential PET-MAD (240 atoms): 450 s on 16 vCPUs (Intel Xeon 6975P-C).", "r²SCAN+rVV10 relaxations of the alloy with the wall at one place, in the DFT code, with starts or steps proposed by the learned potential PET-MAD, 5 runs (240 atoms): 189 to 505 s each on 16 vCPUs (AMD EPYC, Intel Xeon).", "r²SCAN+rVV10 elastic bands of one step of the wall, in the DFT code, with starts or steps proposed by the learned potential PET-MAD, 3 runs (240 atoms): 1,208 to 2,980 s each on 16 vCPUs (AMD EPYC, Intel Xeon).", "r²SCAN+rVV10 single points, with a search for lower electronic states (240 atoms): 2,989 s on 16 vCPUs (AMD EPYC).", "r²SCAN relaxation of the unit cell, with starts or steps proposed by the learned potential PET-MAD, and its Berry phases (4 atoms): 22 s on 8 vCPUs (AMD EPYC).", "r²SCAN single points, with a search for lower electronic states (240 atoms): 2,116 s on 16 vCPUs (Intel Xeon).", "PBEsol relaxation of the unit cell, with starts or steps proposed by the learned potential PET-MAD, and its Berry phases (4 atoms): 20 s on 8 vCPUs (AMD EPYC).", "PBEsol single points, with a search for lower electronic states (240 atoms): 298 s on 16 vCPUs (AMD EPYC).", "LDA relaxation of the unit cell, with starts or steps proposed by the learned potential PET-MAD, and its Berry phases (4 atoms): 17 s on 8 vCPUs (AMD EPYC).", "LDA single points, with a search for lower electronic states (240 atoms): 842 s on 16 vCPUs (Intel Xeon).", "HSE06 relaxation of the unit cell, with starts or steps proposed by the learned potential PET-MAD (4 atoms): 19 s on 8 vCPUs (AMD EPYC).", "HSE06 single points, with a search for lower electronic states (240 atoms): 9,721 s on 16 vCPUs (Intel Xeon)."]}